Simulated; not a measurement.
{"formula": "Sr2Ca2SbAsO", "space_group": "I4mm", "property": "piezoelectric response", "method": {"name": "r²SCAN+rVV10, from the Berry phases and stresses of strained cells, the Born charges and the vibrations at Γ, at 0 K, with the response to a field in r²SCAN", "program": "dft", "known_error": "In our tests of r²SCAN on three crystals like wurtzite, d₃₃ was 2 to 20% from the measured one, and a soft crystal's coefficients, or those whose electrons' and atoms' parts largely cancel, can be much further off."}, "notes": ["The coefficients are the independent ones of one domain, in Voigt's notation, with x along a and y in the plane of a and b. e is for a held strain, and d for a free crystal. Both change sign in the inverted crystal.", "The values leave out spin–orbit coupling.", "The remaining notes are on the crystal's structure and ground state.", "The gap in r²SCAN+rVV10 is typically 20 to 30% too narrow, by our tests.", "With spin–orbit coupling a gap in r²SCAN+rVV10 is usually too narrow, so it needn't be nearer the real one than the gap without."], "values": {"largest_longitudinal_e_C_per_m2": 0.65, "largest_longitudinal_d_pC_per_N": 8.2, "largest_shear_d_pC_per_N": 8.0, "size_of_hydrostatic_d_pC_per_N": 3.9, "largest_longitudinal_g_mV_m_per_N": 51.0, "largest_thickness_coupling_k2_percent": 2.9, "largest_shear_thickness_coupling_k2_percent": 1.6, "largest_clamped_film_e31f_C_per_m2": 0.28, "largest_harvesting_figure_GPa": 0.51, "e_C_per_m2": {"e15": 0.0, "e31": -0.11, "e33": 0.65}, "d_pC_per_N": {"d15": 0.0, "d31": -2.2, "d33": 8.2}, "elastic_constants_GPa": {"C11": 113, "C12": 32.5, "C13": 25.6, "C33": 93.5, "C44": 33.4, "C66": 52.4}}, "structure": {"cell": {"a": 4.679, "c": 16.557}, "sites": [["Sr", "2a", 0, 0, 0], ["Sr", "2a", 0, 0, 0.3387], ["Ca", "4b", 0, 0.5, 0.1601], ["Sb", "2a", 0, 0, 0.7981], ["As", "2a", 0, 0, 0.5336], ["O", "2a", 0, 0, 0.1564]], "relaxed_in": "r²SCAN+rVV10", "starting_structure": "a calculated one from the Open Quantum Materials Database"}, "ground_state": {"method": "r²SCAN+rVV10", "program": "dft", "energy_above_hull_meV_per_atom": 8, "magnetic_order": "none"}, "notes_on_the_results": {"notes": ["The longitudinal e is largest in size along c, at +0.65 C/m². Of that, −0.06 comes from the electrons with the atoms held, and +0.71 from the atoms' shifts, to which the vibration at 96 cm⁻¹ (77% Sr, by kinetic energy) gives +0.52.", "A plate's most nearly longitudinal thickness vibration has a coupling k² of up to 2.9%, with the plate's normal along c. Along it, the static permittivity with the cell held is 17.4, and the stiffness against stretching is 94 GPa. A shear thickness vibration's k² is up to 1.6%, with the normal along (x, y, z) = (0.41, 0.41, 0.81). Its motion is along (x, y, z) = (−0.54, −0.54, 0.65), with an e of 0.32 C/m² in size and a stiffness at zero field of 40.6 GPa. The static permittivity along that normal is 17.4.", "In a film that its substrate holds in the plane, the transverse coefficient e₃₁,f, which is the charge on its faces for a stretch in the plane, is up to 0.28 C/m² in size, with the film's normal along c. With that normal, e₃₁,f is −0.28 C/m² for any stretch in the plane. Of the −0.28, +0.04 comes from the electrons with the atoms held, and −0.32 from the atoms' shifts, which follow the vibration at 96 cm⁻¹ (77% Sr, by kinetic energy). The harvesting figure e₃₁,f²/ε is up to 0.51 GPa, with the normal along c, where the film's relative permittivity is 18.0.", "In size, the largest longitudinal d is 8.2 pC/N, along c. The largest voltage coefficient g of a plate with electrodes on its faces, which is d over the free crystal's permittivity, both along its normal, is 51.0 mV m/N, along c. The largest shear coefficient of any cut is 8.0 pC/N in size, with the field along any direction 35° from c, and the shear in a plane that contains the field. The hydrostatic coefficient, which is the polarisation that an equal pressure on all sides gives, is 3.9 pC/N in size. For a field along the polar axis, in whichever sense gives the larger result, the least of the three principal strain coefficients is −2.2 pC/N."]}, "run_times": {"this_property": ["r²SCAN+rVV10 finite-difference Γ-point phonons with their ground state (7 atoms, 147 k-points): 77 s on 16 vCPUs (AMD EPYC).", "r²SCAN DFPT permittivity and Born charges with their ground state (7 atoms, 147 k-points, 588-point k-mesh for the density and further k-points of its own for the field's response): 59 s on 16 vCPUs (AMD EPYC).", "r²SCAN+rVV10 single point with Berry-phase polarisation, 3 runs (7 atoms, 7×7×7 k-mesh): 18 to 22 s each on 4 vCPUs (AMD EPYC), summing to 61 s.", "r²SCAN+rVV10 single point with Berry-phase polarisation, 2 runs (7 atoms, 7×7×7 k-mesh): 11 to 14 s each on 16 vCPUs (AMD EPYC).", "Together these used 47 vCPU-minutes."]}}